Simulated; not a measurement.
{"formula": "Co4PtAl5", "space_group": "P4/mmm", "property": "magnetic ground state among collinear orders", "method": {"name": "r²SCAN", "program": "dft", "known_error": "On metals of V to Ni other than oxides and halides in our tests, it told rightly whether a magnet has a net moment or is an antiferromagnet in 82 of 96, made strong magnets' net moments 14% too large on average, and gave moments to 13 of 22 that have no magnetic order. Its competing phases and elements may have used any of our builds. Put on one zero, their energies agreed within 0.13 meV per atom in nine of ten, but about one magnetic run in fifty ended in another state."}, "notes": ["The moments are spins alone, and a site's is that within a sphere whose radius is about 0.4 of its atom's shortest bond.", "A label such as Co1 counts that element's sites, in the structure's order.", "The values with spin–orbit coupling rest on a further run, with no atom moved and the spins started along c. All the others leave it out.", "r²SCAN puts the magnetic metals Cr, Fe and Co too low in energy beside many of their compounds, so one that has been made can seem unstable, most of all where that element is among its competing phases.", "Plain r²SCAN's moments in the antiferromagnetic metals that we tested were about right where the measured ones are large, but 1 to 2 μB too high where those are about 2 μB or less. Plain r²SCAN also gives moments, small or large, to many metals that have no magnetic order."], "caution": "Some of these results are doubtful; see the notes after them.", "structure": {"cell": {"a": 2.873, "c": 14.592}, "sites": [["Co", "2g", 0, 0, 0.2081], ["Co", "2g", 0, 0, 0.4033], ["Pt", "1a", 0, 0, 0], ["Al", "1d", 0.5, 0.5, 0.5], ["Al", "2h", 0.5, 0.5, 0.1159], ["Al", "2h", 0.5, 0.5, 0.3077]], "relaxed_in": "r²SCAN", "starting_structure": "a calculated one from the Alexandria database"}, "values": {"magnetic_order": "antiferromagnetic", "kind_of_order_is_decided_in_this_method": true, "net_moment_μB_per_formula_unit": 0.0, "site_moments_μB": {"Co1": [0.87, -0.87], "Co2": [0.66, -0.66], "Pt": [0.07, -0.07]}, "with_spin_orbit": {"sizes_of_spin_moments_μB": {"Co": {"from": 0.66, "to": 0.87}}}, "without_it_on_the_same_k_points": {"sizes_of_spin_moments_μB": {"Co": {"from": 0.67, "to": 0.87}}}, "list_of_orders": [{"order": "the ground state's order (spins opposed in none of the Co2–Co2 pairs at 2.82 Å, none of the Co1–Co2 pairs at 2.85 Å, half of the Co1–Co1 pairs at 2.87 Å, half of the Co2–Co2 pairs at 2.87 Å and none of the Co1–Co1 pairs at 6.07 Å)", "energy_meV_per_magnetic_atom": -12.4}, {"order": "parallel spins on Co1 with Co2 opposed (0.3 to 0.9 μB on Co)", "energy_meV_per_magnetic_atom": 0}, {"order": "spins opposed in none of the Co2–Co2 pairs at 2.82 Å, none of the Co1–Co2 pairs at 2.85 Å, half of the Co1–Co1 pairs at 2.87 Å, half of the Co2–Co2 pairs at 2.87 Å and all of the Co1–Co1 pairs at 6.07 Å", "energy_meV_per_magnetic_atom": 1.6}, {"order": "spins opposed in all of the Co2–Co2 pairs at 2.82 Å, all of the Co1–Co2 pairs at 2.85 Å, none of the Co1–Co1 pairs at 2.87 Å, none of the Co2–Co2 pairs at 2.87 Å and all of the Co1–Co1 pairs at 6.07 Å", "energy_meV_per_magnetic_atom": 9.2}]}, "ground_state": {"method": "r²SCAN", "program": "dft", "energy_above_hull_meV_per_atom": 29}, "notes_on_the_results": {"notes": ["By their coarse meshes of k-points, the list's energies can be several meV off.", "Spins are parallel out to 2.85 Å, and opposed in half of the Co1–Co1 pairs at 2.87 Å and in half of the Co2–Co2 pairs at 2.87 Å. The spins form alternating (100) layers, 2.9 Å apart.", "This is the lowest state found from 36 collinear starts. The list's distances and energies, per Co, are from rougher runs with fewer k-points, on one structure close to the final one. With the two compared states relaxed and with the full k-points, this state lies 14.9 meV per Co below parallel spins. The list leaves out further states, from +19.4 up.", "In its magnetic order, a distortion strains the crystal by up to 1.7%, which is averaged out in the structure that is given."]}}